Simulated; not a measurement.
{"formula": "CuZn3", "space_group": "P6_3/mmc", "property": "plasma frequency and Fermi velocity", "method": {"name": "r²SCAN", "program": "The DFT code and BoltzTraP2 26.3.1", "known_error": "In our tests on 28 metals, its plasma frequencies missed the measured ones by 13% in the median and were mostly too high, most of all in the magnets Fe and FeSn, at 1.7 and 2.6 times the measured."}, "notes": ["BoltzTraP2 interpolated the bands from 2508 irreducible k-points. The sums over the Fermi surface are at 300 K, without spin–orbit coupling. The plasma frequency is Drude's, unscreened. All electrons are taken to have one mean free path λ, which isn't calculated. Correlations that make electrons heavier are left out."], "structure": {"cell": {"a": 5.34, "c": 4.251}, "sites": [["Cu", "2c", "1/3", "2/3", 0.25], ["Zn", "6h", 0.8307, 0.6614, 0.25]], "relaxed_in": "r²SCAN", "starting_structure": "a calculated one from the Materials Project"}, "values": {"plasma_frequency_eV": 9.08, "rms_fermi_velocity_1e5_m_per_s": 14.1, "resistivity_times_mean_free_path_1e-16_ohm_m2": 8.58, "lowest_plasma_frequency_eV": 8.95, "highest_plasma_frequency_eV": 9.15, "resistivity_times_mean_free_path_along_best_axis_1e-16_ohm_m2": 8.49, "resistivity_times_mean_free_path_along_worst_axis_1e-16_ohm_m2": 8.78}, "ground_state": {"method": "r²SCAN", "program": "dft", "energy_above_hull_meV_per_atom": 0, "magnetic_order": "none"}, "notes_on_the_results": {"notes": ["The plasma frequency is 9.15 eV in the ab plane and 8.95 along c, with a root mean square of 9.08. On their own k-mesh, these sums have 0.21 states per eV and atom at the Fermi level.", "The resistivity times λ is 8.49 × 10⁻¹⁶ Ω m² in the ab plane and 8.78 along c, with a harmonic mean of 8.58."]}, "run_times": {"this_property": ["r²SCAN single point with band energies, 2 runs (8 atoms, 576 k-points): 14 s (bands at 72 k-points) and 16 s (bands at 171 k-points) on 4 vCPUs (AMD EPYC).", "r²SCAN single point with band energies, 8 runs (8 atoms, 576 k-points): from 10 s (bands at 320 k-points) to 18 s (bands at 1,254 k-points) on 16 vCPUs (AMD EPYC), summing to 1.8 min.", "BoltzTraP2, band interpolation and Boltzmann transport, 5 runs (8 atoms): from 12 s (6 bands, 171 irreducible k-points) to 65 s (6 bands, 2,508 irreducible k-points) on 4 vCPUs (AMD EPYC), summing to 2.1 min.", "Together these used 39 vCPU-minutes."]}}